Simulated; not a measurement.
{"formula": "BaCa2In6O12", "space_group": "P-6", "property": "band gap under pressure", "method": {"name": "r²SCAN, from cells of slightly less and more volume with the shape and atoms relaxed, at 0 K", "program": "dft", "known_error": "In our tests of r²SCAN on nine mostly stiff crystals without moments, the gap's dE/d ln V was on average 1.0 eV from the measured one and its dE/dP 7 meV per GPa, though a soft crystal's error per GPa can be many times that."}, "notes": ["The remaining notes are on the crystal's structure and ground state.", "The gap in r²SCAN is typically 20 to 30% too narrow, by our tests."], "values": {"gap_slope_with_pressure_meV_per_GPa": 37.8, "gap_slope_with_log_volume_eV": -5.65, "least_direct_gap_slope_with_log_volume_eV": -5.47, "hydrostatic_bulk_modulus_GPa": 149}, "structure": {"cell": {"a": 9.907, "c": 3.249}, "sites": [["Ba", "1a", 0, 0, 0], ["Ca", "1c", "1/3", "2/3", 0], ["Ca", "1f", "2/3", "1/3", 0.5], ["In", "3j", 0.005, 0.3531, 0], ["In", "3k", 0.3525, 0.3482, 0.5], ["O", "3j", 0.1126, 0.8019, 0], ["O", "3j", 0.5316, 0.3975, 0], ["O", "3k", 0.1304, 0.5285, 0.5], ["O", "3k", 0.2859, 0.1017, 0.5]], "relaxed_in": "r²SCAN", "starting_structure": "a calculated one from the Materials Project"}, "ground_state": {"method": "r²SCAN", "program": "dft", "energy_above_hull_meV_per_atom": 0, "band_gap_eV": 2.75, "magnetic_order": "none"}, "notes_on_the_results": {"notes": ["With 2% less and more volume (steps of 0.02 in ln V), and the shape and atoms relaxed, the pressure changes by +3.12 and −2.86 GPa, which is a bulk modulus of 149 GPa. Each 1% of volume changes a by 0.36% and c by 0.28%.", "The r²SCAN gap changes by +113 meV when squeezed and by −113 meV when stretched, so dE/d ln V is −5.65 eV and dE/dP is 37.8 meV per GPa.", "The least direct gap changes by +110 meV when squeezed and by −109 meV when stretched, so its dE/d ln V is −5.47 eV and its dE/dP is 36.6 meV per GPa.", "The remaining notes are on the crystal's structure and ground state.", "The crystal's relaxation began in space group P3 with 21 atoms in the primitive cell, and ended within 0.03 Å of the higher symmetry of space group P-6."]}, "run_times": {"this_property": ["r²SCAN relaxation in a fixed cell, 5 runs (21 atoms, 192 k-points): from 9 s (1 step) to 27 s (4 steps) on 16 vCPUs (AMD EPYC), summing to 1.7 min.", "r²SCAN single point with band energies, 3 runs (21 atoms, 63 k-points, bands at 39 k-points): 11 to 14 s each on 16 vCPUs (AMD EPYC), summing to 39 s.", "Together these used 38 vCPU-minutes."]}}